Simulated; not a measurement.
{"formula": "Zr5Ga3", "space_group": "P6_3/mcm", "property": "phonon spectrum", "method": {"name": "harmonic phonons by finite displacements in r²SCAN", "program": "The DFT code for the forces and phonopy 4.13 for the interpolation, with our own scripts for the force constants and sums", "known_error": "In our tests on crystals that r²SCAN makes magnetic metals, the highest optical frequency at Γ, without any longitudinal shift, was typically 4% from the measured one and at worst 19% (12 crystals), but it gave a stable ferromagnet (hcp Co) a large imaginary mode in two programs."}, "notes": ["The force constants are from frozen waves at 4 distinct wavevectors, on a superlattice that is at least 11 Å across.", "The electrons are smeared by 0.15 eV, which weakens any anomaly that comes from the Fermi surface.", "The sums over the modes are given whether or not the crystal survives to each temperature, and leave out anharmonicity, thermal expansion, the electrons' part and the spins' part.", "The k-points can move a metal's low modes far: in our tests a denser mesh raised one by half in one metal, and made a large imaginary one real in another.", "The spectrum is that of this magnetic state, and weak moments that the real metal lacks could hide an instability.", "An instability that the Fermi surface causes between the calculated wavevectors could be missed, as could a weak one to a uniform strain.", "The Debye temperature is that of a Debye spectrum with the same mean frequency, and can lie far from the usual one, which rests on the sound waves.", "The dispersion's lines are in the reciprocal axes of the conventional cell, and run from Γ up to the wave that doubles the primitive cell. A point with * is interpolated, which is least sure for the lowest branches, and can make a real mode imaginary."], "caution": "The crystal's structure or ground state is in some doubt; see the notes after the results.", "values": {"has_imaginary_modes": false, "highest_frequency_cm-1": 244, "optical_frequencies_at_gamma_cm-1": [47, 47, 98, 98, 100, 100, 105, 105, 112, 112, 118, 118, 123, 125, 137, 138, 139, 140, 140, 147, 150, 150, 151, 159, 159, 160, 165, 165, 178, 182, 182, 190, 198, 205, 206, 206, 218, 218, 219, 219, 228, 228, 229, 229, 244], "frequencies_at_zone_boundary_cm-1": {"M": [44, 61, 69, 76, 79, 83, 94, 97, 104, 105, 107, 113, 116, 117, 126, 126, 128, 128, 131, 131, 135, 137, 140, 144, 145, 155, 158, 160, 163, 169, 170, 176, 176, 182, 185, 187, 189, 198, 202, 202, 211, 227, 229, 230, 230, 233, 234, 243], "L": [67, 67, 79, 79, 81, 81, 94, 94, 105, 105, 107, 107, 111, 111, 123, 123, 127, 127, 133, 133, 135, 135, 140, 140, 148, 148, 153, 153, 161, 161, 171, 171, 174, 174, 185, 185, 192, 192, 210, 210, 214, 214, 230, 230, 232, 232, 233, 233], "A": [76, 76, 76, 76, 80, 80, 80, 80, 115, 115, 115, 115, 115, 115, 121, 121, 127, 127, 127, 127, 132, 132, 144, 144, 151, 151, 151, 151, 157, 157, 162, 162, 173, 173, 173, 173, 205, 205, 216, 216, 216, 216, 227, 227, 227, 227, 238, 238]}, "dispersion_cm-1": {"(ζ, 0, 0)": {"ζ = 0": [0, 0, 0, 47, 47, 98, 98, 100, 100, 105, 105, 112, 112, 118, 118, 123, 125, 137, 138, 139, 140, 140, 147, 150, 150, 151, 159, 159, 160, 165, 165, 178, 182, 182, 190, 198, 205, 206, 206, 218, 218, 219, 219, 228, 228, 229, 229, 244], "ζ = 1/4*": [36, 39, 46, 63, 65, 90, 95, 95, 103, 107, 110, 112, 117, 117, 118, 120, 124, 126, 133, 138, 140, 142, 145, 146, 147, 150, 154, 164, 169, 170, 171, 176, 181, 184, 187, 190, 190, 196, 203, 213, 214, 225, 225, 227, 230, 231, 237, 241], "ζ = 1/2": [44, 61, 69, 76, 79, 83, 94, 97, 104, 105, 107, 113, 116, 117, 126, 126, 128, 128, 131, 131, 135, 137, 140, 144, 145, 155, 158, 160, 163, 169, 170, 176, 176, 182, 185, 187, 189, 198, 202, 202, 211, 227, 229, 230, 230, 233, 234, 243]}, "(ζ, ζ, 0)": {"ζ = 0": [0, 0, 0, 47, 47, 98, 98, 100, 100, 105, 105, 112, 112, 118, 118, 123, 125, 137, 138, 139, 140, 140, 147, 150, 150, 151, 159, 159, 160, 165, 165, 178, 182, 182, 190, 198, 205, 206, 206, 218, 218, 219, 219, 228, 228, 229, 229, 244], "ζ = 1/3*": [43, 73, 73, 76, 80, 80, 83, 96, 96, 111, 111, 117, 117, 121, 121, 129, 130, 134, 134, 137, 140, 141, 141, 145, 146, 147, 147, 148, 164, 164, 172, 179, 179, 180, 180, 185, 187, 195, 208, 208, 217, 217, 220, 231, 231, 234, 240, 240], "ζ = 1/2": [44, 61, 69, 76, 79, 83, 94, 97, 104, 105, 107, 113, 116, 117, 126, 126, 128, 128, 131, 131, 135, 137, 140, 144, 145, 155, 158, 160, 163, 169, 170, 176, 176, 182, 185, 187, 189, 198, 202, 202, 211, 227, 229, 230, 230, 233, 234, 243]}, "(0, 0, ζ)": {"ζ = 0": [0, 0, 0, 47, 47, 98, 98, 100, 100, 105, 105, 112, 112, 118, 118, 123, 125, 137, 138, 139, 140, 140, 147, 150, 150, 151, 159, 159, 160, 165, 165, 178, 182, 182, 190, 198, 205, 206, 206, 218, 218, 219, 219, 228, 228, 229, 229, 244], "ζ = 1/4*": [43, 43, 57, 57, 63, 95, 95, 98, 98, 106, 106, 114, 114, 118, 120, 120, 120, 135, 136, 136, 137, 140, 141, 149, 149, 152, 152, 160, 160, 164, 164, 166, 178, 180, 180, 190, 202, 211, 211, 211, 218, 218, 228, 228, 228, 228, 228, 242], "ζ = 1/2": [76, 76, 76, 76, 80, 80, 80, 80, 115, 115, 115, 115, 115, 115, 121, 121, 127, 127, 127, 127, 132, 132, 144, 144, 151, 151, 151, 151, 157, 157, 162, 162, 173, 173, 173, 173, 205, 205, 216, 216, 216, 216, 227, 227, 227, 227, 238, 238]}}, "density_of_states": {"bin_width_cm-1": 20, "percent_of_modes": [0, 0, 3, 6, 7, 15, 15, 12, 11, 9, 8, 13, 1]}, "mean_frequency_cm-1": 150, "mean_frequency_by_element_cm-1": {"Zr": 143, "Ga": 162}, "debye_temperature_of_the_mean_frequency_K": 288, "widest_gap_cm-1": 0, "zero_point_energy_meV_per_atom": 28.0, "vibrational_free_energy_meV_per_atom": {"50 K": 27, "100 K": 24, "200 K": 3, "298 K": -28, "600 K": -168, "1000 K": -413}, "vibrational_entropy_J_per_K_mol_atoms": {"50 K": 3.4, "100 K": 12.0, "200 K": 26.0, "298 K": 35.2, "600 K": 52.2, "1000 K": 64.9}, "isochoric_heat_capacity_J_per_K_mol_atoms": {"50 K": 7.7, "100 K": 17.0, "200 K": 22.5, "298 K": 23.8, "600 K": 24.6, "1000 K": 24.8}, "isochoric_specific_heat_at_298_K_J_per_g_K": 0.286, "mean_on_site_force_constant_N_per_m": {"Zr": 122, "Ga": 120}, "rms_displacement_along_one_axis_at_298_K_Å": {"Zr": 0.079, "Ga": 0.085}, "rms_displacement_along_one_axis_at_0_K_Å": {"Zr": 0.039, "Ga": 0.042}, "rms_displacement_by_axis_at_298_K_Å": {"Zr": {"c": 0.079, "perpendicular to c": 0.08}, "Ga": {"c": 0.105, "perpendicular to c": 0.073}}}, "structure": {"cell": {"a": 8.091, "c": 5.768}, "sites": [["Zr", "4d", "1/3", "2/3", 0], ["Zr", "6g", 0.2429, 0, 0.25], ["Ga", "6g", 0.6079, 0, 0.25]], "relaxed_in": "r²SCAN", "starting_structure": "a calculated one from the Materials Project"}, "ground_state": {"method": "r²SCAN", "program": "dft", "energy_above_hull_meV_per_atom": 4, "magnetic_order": "ferromagnetic"}, "notes_on_the_results": {"notes": ["The zone's boundary is listed only where a wave doubles the cell. The softest mode there has 50% of its kinetic energy on Ga and 50% on Zr. Ga moves furthest.", "The spectrum has no gap wider than 6 cm⁻¹.", "The forces are those of its calculated ferromagnetic order at 0 K.", "The remaining notes are on the crystal's structure and ground state.", "Learned potentials relaxed some other structures of this formula and put them higher, and DFT didn't calculate them, so one may still be lower.", "DFT often gives a metal weak moments that the real one lacks, so this one's may not be real."]}, "run_times": {"this_property": ["r²SCAN single point, 25 runs (spin-polarised): from 21 s (16 atoms, 288 k-points) to 6.7 min (32 atoms, 144 k-points) on 16 vCPUs (AMD EPYC), summing to 1.9 h.", "phonopy, phonon spectrum and thermal properties from given force constants (16 atoms): 2 s on 4 vCPUs (AMD EPYC).", "phonopy, phonon density of states from given force constants (16 atoms): 2 s on 4 vCPUs (AMD EPYC).", "phonopy, phonon dispersion from given force constants (16 atoms): 2 s on 4 vCPUs (AMD EPYC).", "Together these used 31 vCPU-hours."]}}